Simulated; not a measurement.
{"formula": "MgSiO3", "space_group": "Pbcn", "property": "orbital make-up of the electronic states", "method": {"name": "r²SCAN, with Löwdin's projections of the states", "program": "our DFT code", "known_error": "In our tests on 61 crystals, our DFT code and VASP agreed within 0.05 eV on a centre and 1 point on a share nine times in ten, but another choice of orbitals often changes a share by 10 to 60% of itself, and typically moves a centre by 0.1 eV, or by 0.3 for an early metal's d and 0.7 for a metal's p."}, "notes": ["Our DFT code projects the states on free atoms' orbitals, made orthogonal by Löwdin's method, and our own script averages over energy, so counts and shares are approximate.", "A shell's centre is the mean energy of the middle 80% of its filled states, over all its element's atoms, and its marks are the means around their 10% and 90% points. Its count includes its share of the bonds, so a formally empty shell has one too.", "What a shell has below the lowest energy that is counted, as in the 2s bands of N, O and F, is left out, so its count can be short.", "Energies are from the valence-band top, and states are counted down to −12 eV. A shell may have gaps between its marks, so its centre is a mean and needn't be a level. Weight in a distant band can pull a mark far out, and the centre too.", "The shares of the highest filled and the lowest empty state are means over any states that are degenerate with them. Those within 0.3 eV can differ, since a flatter band nearby can outweigh that state.", "The remaining notes are on the crystal's structure and ground state.", "A real form can lie above another if it is made at high pressure or temperature. DFT can also misrank two forms, as r²SCAN puts rutile above anatase, and hcp Co above bcc.", "The gap in r²SCAN is typically 20 to 30% too narrow, by our tests."], "caution": "Some of these results are doubtful; see the notes after them.", "values": {"filled_shells": {"Si 3p": {"electrons_per_atom": 0.9, "centre_eV": -4.36, "lower_mark_eV": -6.8, "upper_mark_eV": -1.8}, "O 2p": {"electrons_per_atom": 5.3, "centre_eV": -2.57, "lower_mark_eV": -5.8, "upper_mark_eV": -0.6}}, "shares_within_0.3_eV_of_the_valence_band_top_percent": {"O 2p": 97, "Si 3p": 1, "the rest": 2}, "shares_within_0.3_eV_of_the_conduction_band_bottom_percent": {"O 2p": 2, "Si 3p": 1, "the rest": 96}, "shares_of_the_highest_filled_state_percent": {"O 2p": 98, "Si 3p": 1, "the rest": 1}, "shares_of_the_lowest_empty_state_percent": {"Si 3p": 1, "the rest": 99}}, "structure": {"cell": {"a": 9.263, "b": 8.725, "c": 5.318}, "sites": [["Mg", "4c", 0, 0.0962, 0.25], ["Mg", "4c", 0, 0.7371, 0.25], ["Si", "8d", 0.2078, 0.4088, 0.0663], ["O", "8d", 0.1181, 0.0939, 0.5783], ["O", "8d", 0.123, 0.2502, 0.0696], ["O", "8d", 0.1505, 0.4753, 0.79]], "relaxed_in": "r²SCAN", "starting_structure": "a calculated one from the Materials Project"}, "ground_state": {"method": "r²SCAN", "program": "our DFT code", "energy_above_hull_meV_per_atom": 6, "magnetic_order": "none"}, "notes_on_the_results": {"notes": ["The rest of the states lies in shells that aren't named, such as most elements' outer s, or in no orbital, as between the atoms. At the conduction-band bottom it is so large that the named shells are a poor description. Most metals' empty p shells aren't projected on, so their neighbours' counts and shares take in part of that weight.", "The remaining notes are on the crystal's structure and ground state.", "The crystal's relaxation began in space group Pna2_1 with 40 atoms in the primitive cell, and ended within 0.03 Å of the higher symmetry of space group Pbcn.", "The crystal lies 6 meV per atom above another structure of this formula, a measured one (COD 1548551) in space group P2_1/c."]}, "run_times": {"this_property": ["Our DFT code, r²SCAN single point with density of states (40 atoms, 45 k-points, 462-point k-mesh for the density of states): 96 s on 16 vCPUs (AMD EPYC)."]}}